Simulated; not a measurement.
{"formula": "K2ReF8", "space_group": "Pnma", "property": "infrared spectrum", "method": {"name": "r²SCAN, from the harmonic vibrations at Γ and the Born charges, with those charges from Berry phases, and with the electronic permittivity in HSE06", "program": "dft", "known_error": "In our tests of r²SCAN on 200 measured infrared and Raman lines of 41 crystals, half of the frequencies were within 1.6% and nine in ten within 7%, soft ones worst, but no intensity was compared with a measurement; none of those tests was on a magnet."}, "notes": ["In our tests HSE06's electronic permittivity was 5% below the measured one in MnO, and 7 to 25% below PBEsol+U's in four oxides.", "By symmetry, the optical modes are 19Ag + 14B1g + 19B2g + 14B3g, seen in Raman spectra alone; 18B1u + 13B2u + 18B3u, seen in infrared spectra alone; and 14Au, seen in neither.", "Only a few kinds of bond are examined in naming a mode's motion, so it may also stretch others.", "The lines are at their harmonic, transverse frequencies. Stability away from Γ wasn't calculated. Intensities are areas, averaged over directions and for a mole of the formula as it's written. A relative one has the largest as 100, and is null where symmetry forbids the line. Brackets give the direction of the field that is absorbed. Only the main shares of the kinetic energy are given.", "The values leave out spin–orbit coupling.", "The remaining notes are on the crystal's structure and ground state.", "The magnetic orders were compared without spin–orbit coupling, which is strong on Re, and can change which is lowest.", "r²SCAN can choose the wrong magnetic order, or give one to a crystal that really has none."], "caution": "Some of these results are doubtful; see the notes after them.", "structure": {"cell": {"a": 8.622, "b": 5.846, "c": 12.44}, "sites": [["K", "4c", 0.0519, 0.25, 0.2103], ["K", "4c", 0.17, 0.25, 0.56], ["Re", "4c", 0.2148, 0.25, 0.8778], ["F", "4c", -0.0022, 0.25, 0.839], ["F", "4c", 0.2657, 0.25, 0.0309], ["F", "8d", 0.1047, 0.549, 0.3872], ["F", "8d", 0.1303, 0.5264, 0.9352], ["F", "8d", 0.2064, 0.0484, 0.7526]], "relaxed_in": "r²SCAN", "starting_structure": "a measured one from the Crystallography Open Database"}, "values": {"infrared_active_lines": 49, "strongest_line_cm-1": 571, "its_intensity_km_per_mol": 412, "total_intensity_km_per_mol": 1894, "highest_polar_longitudinal_frequency_cm-1": 649, "lines": [{"frequency_cm-1": 37, "symmetry": "B1g", "relative_intensity": null, "raman_active": true, "kinetic_energy": "Re 49%, F 42%", "motion": "shifts ReF₈ groups"}, {"frequency_cm-1": 38, "symmetry": "Au", "relative_intensity": null, "raman_active": false, "kinetic_energy": "F 57%, Re 38%", "motion": "shifts ReF₈ groups"}, {"frequency_cm-1": 40, "symmetry": "Ag", "relative_intensity": null, "raman_active": true, "kinetic_energy": "F 40%, K 39%, Re 21%"}, {"frequency_cm-1": 45, "symmetry": "B3g", "relative_intensity": null, "raman_active": true, "kinetic_energy": "Re 50%, F 47%", "motion": "shifts ReF₈ groups"}, {"frequency_cm-1": 49, "symmetry": "B1u (∥ c)", "relative_intensity": 0, "raman_active": false, "kinetic_energy": "Re 46%, F 39%, K 15%", "motion": "shifts ReF₈ groups"}, {"frequency_cm-1": 51, "symmetry": "Ag", "relative_intensity": null, "raman_active": true, "kinetic_energy": "Re 53%, F 38%", "motion": "shifts ReF₈ groups"}, {"frequency_cm-1": 59, "symmetry": "B2g", "relative_intensity": null, "raman_active": true, "kinetic_energy": "Re 43%, F 39%, K 18%", "motion": "shifts ReF₈ groups"}, {"frequency_cm-1": 60, "symmetry": "B3u (∥ a)", "relative_intensity": 0, "raman_active": false, "kinetic_energy": "F 41%, Re 38%, K 21%", "motion": "shifts ReF₈ groups"}, {"frequency_cm-1": 60, "symmetry": "Ag", "relative_intensity": null, "raman_active": true, "kinetic_energy": "F 44%, Re 30%, K 26%"}, {"frequency_cm-1": 62, "symmetry": "B2u (∥ b)", "relative_intensity": 1, "raman_active": false, "kinetic_energy": "F 90%", "motion": "turns ReF₈ groups"}, {"frequency_cm-1": 69, "symmetry": "B3g", "relative_intensity": null, "raman_active": true, "kinetic_energy": "F 67%, K 33%", "motion": "turns ReF₈ groups"}, {"frequency_cm-1": 73, "symmetry": "Au", "relative_intensity": null, "raman_active": false, "kinetic_energy": "F 86%", "motion": "turns ReF₈ groups"}, {"frequency_cm-1": 73, "symmetry": "B2g", "relative_intensity": null, "raman_active": true, "kinetic_energy": "Re 47%, F 46%", "motion": "shifts ReF₈ groups"}, {"frequency_cm-1": 75, "symmetry": "B3u (∥ a)", "relative_intensity": 0, "raman_active": false, "kinetic_energy": "F 49%, K 33%, Re 18%"}, {"frequency_cm-1": 84, "symmetry": "B2g", "relative_intensity": null, "raman_active": true, "kinetic_energy": "F 74%, Re 17%", "motion": "turns ReF₈ groups"}, {"frequency_cm-1": 85, "symmetry": "B1u (∥ c)", "relative_intensity": 0, "raman_active": false, "kinetic_energy": "F 70%, K 21%", "motion": "turns ReF₈ groups"}, {"frequency_cm-1": 89, "symmetry": "B1g", "relative_intensity": null, "raman_active": true, "kinetic_energy": "F 60%, K 40%", "motion": "turns ReF₈ groups"}, {"frequency_cm-1": 91, "symmetry": "Au", "relative_intensity": null, "raman_active": false, "kinetic_energy": "F 62%, K 37%", "motion": "turns ReF₈ groups"}, {"frequency_cm-1": 95, "symmetry": "B1g", "relative_intensity": null, "raman_active": true, "kinetic_energy": "F 95%", "motion": "turns ReF₈ groups"}, {"frequency_cm-1": 95, "symmetry": "B2u (∥ b)", "relative_intensity": 0, "raman_active": false, "kinetic_energy": "F 85%, K 15%", "motion": "turns ReF₈ groups"}, {"frequency_cm-1": 96, "symmetry": "B3g", "relative_intensity": null, "raman_active": true, "kinetic_energy": "F 95%", "motion": "turns ReF₈ groups"}, {"frequency_cm-1": 97, "symmetry": "B1u (∥ c)", "relative_intensity": 8, "raman_active": false, "kinetic_energy": "K 77%, F 18%"}, {"frequency_cm-1": 99, "symmetry": "B3u (∥ a)", "relative_intensity": 3, "raman_active": false, "kinetic_energy": "K 56%, F 40%"}, {"frequency_cm-1": 100, "symmetry": "B2g", "relative_intensity": null, "raman_active": true, "kinetic_energy": "K 85%"}, {"frequency_cm-1": 104, "symmetry": "Ag", "relative_intensity": null, "raman_active": true, "kinetic_energy": "K 66%, F 33%"}, {"frequency_cm-1": 111, "symmetry": "B3g", "relative_intensity": null, "raman_active": true, "kinetic_energy": "K 95%"}, {"frequency_cm-1": 113, "symmetry": "Au", "relative_intensity": null, "raman_active": false, "kinetic_energy": "K 88%"}, {"frequency_cm-1": 113, "symmetry": "B1u (∥ c)", "relative_intensity": 0, "raman_active": false, "kinetic_energy": "K 76%, F 21%"}, {"frequency_cm-1": 114, "symmetry": "B3u (∥ a)", "relative_intensity": 1, "raman_active": false, "kinetic_energy": "K 83%"}, {"frequency_cm-1": 116, "symmetry": "B2g", "relative_intensity": null, "raman_active": true, "kinetic_energy": "K 92%"}, {"frequency_cm-1": 117, "symmetry": "B1g", "relative_intensity": null, "raman_active": true, "kinetic_energy": "K 66%, F 31%"}, {"frequency_cm-1": 117, "symmetry": "Au", "relative_intensity": null, "raman_active": false, "kinetic_energy": "K 62%, F 38%"}, {"frequency_cm-1": 118, "symmetry": "B2u (∥ b)", "relative_intensity": 20, "raman_active": false, "kinetic_energy": "K 82%"}, {"frequency_cm-1": 124, "symmetry": "Ag", "relative_intensity": null, "raman_active": true, "kinetic_energy": "K 77%, F 20%"}, {"frequency_cm-1": 127, "symmetry": "B3u (∥ a)", "relative_intensity": 10, "raman_active": false, "kinetic_energy": "K 79%, F 16%"}, {"frequency_cm-1": 130, "symmetry": "B2u (∥ b)", "relative_intensity": 6, "raman_active": false, "kinetic_energy": "K 73%, F 23%"}, {"frequency_cm-1": 132, "symmetry": "B1g", "relative_intensity": null, "raman_active": true, "kinetic_energy": "K 80%, F 20%"}, {"frequency_cm-1": 132, "symmetry": "Ag", "relative_intensity": null, "raman_active": true, "kinetic_energy": "K 86%"}, {"frequency_cm-1": 140, "symmetry": "B3g", "relative_intensity": null, "raman_active": true, "kinetic_energy": "K 62%, F 37%"}, {"frequency_cm-1": 148, "symmetry": "B2g", "relative_intensity": null, "raman_active": true, "kinetic_energy": "K 83%"}, {"frequency_cm-1": 150, "symmetry": "B3u (∥ a)", "relative_intensity": 4, "raman_active": false, "kinetic_energy": "F 67%, K 31%", "motion": "bends ReF₈ groups"}, {"frequency_cm-1": 152, "symmetry": "B1u (∥ c)", "relative_intensity": 5, "raman_active": false, "kinetic_energy": "K 93%"}, {"frequency_cm-1": 155, "symmetry": "B1u (∥ c)", "relative_intensity": 0, "raman_active": false, "kinetic_energy": "F 86%", "motion": "bends ReF₈ groups"}, {"frequency_cm-1": 160, "symmetry": "Ag", "relative_intensity": null, "raman_active": true, "kinetic_energy": "K 86%"}, {"frequency_cm-1": 165, "symmetry": "B2g", "relative_intensity": null, "raman_active": true, "kinetic_energy": "F 54%, K 45%"}, {"frequency_cm-1": 169, "symmetry": "Ag", "relative_intensity": null, "raman_active": true, "kinetic_energy": "F 93%", "motion": "bends ReF₈ groups"}, {"frequency_cm-1": 171, "symmetry": "B1u (∥ c)", "relative_intensity": 9, "raman_active": false, "kinetic_energy": "K 83%"}, {"frequency_cm-1": 172, "symmetry": "Au", "relative_intensity": null, "raman_active": false, "kinetic_energy": "F 97%", "motion": "bends ReF₈ groups"}, {"frequency_cm-1": 173, "symmetry": "B3g", "relative_intensity": null, "raman_active": true, "kinetic_energy": "F 96%", "motion": "bends ReF₈ groups"}, {"frequency_cm-1": 175, "symmetry": "B2u (∥ b)", "relative_intensity": 0, "raman_active": false, "kinetic_energy": "F 100%", "motion": "bends ReF₈ groups"}, {"frequency_cm-1": 176, "symmetry": "B1g", "relative_intensity": null, "raman_active": true, "kinetic_energy": "F 99%", "motion": "bends ReF₈ groups"}, {"frequency_cm-1": 176, "symmetry": "B2g", "relative_intensity": null, "raman_active": true, "kinetic_energy": "K 57%, F 42%"}, {"frequency_cm-1": 181, "symmetry": "B3u (∥ a)", "relative_intensity": 3, "raman_active": false, "kinetic_energy": "K 75%, F 22%"}, {"frequency_cm-1": 248, "symmetry": "B3g", "relative_intensity": null, "raman_active": true, "kinetic_energy": "F 100%", "motion": "bends ReF₈ groups"}, {"frequency_cm-1": 249, "symmetry": "B2u (∥ b)", "relative_intensity": 0, "raman_active": false, "kinetic_energy": "F 99%", "motion": "bends ReF₈ groups"}, {"frequency_cm-1": 249, "symmetry": "B1g", "relative_intensity": null, "raman_active": true, "kinetic_energy": "F 99%", "motion": "bends ReF₈ groups"}, {"frequency_cm-1": 250, "symmetry": "Au", "relative_intensity": null, "raman_active": false, "kinetic_energy": "F 98%", "motion": "bends ReF₈ groups"}, {"frequency_cm-1": 320, "symmetry": "B1u (∥ c)", "relative_intensity": 18, "raman_active": false, "kinetic_energy": "F 69%, Re 31%", "motion": "bends ReF₈ groups"}, {"frequency_cm-1": 322, "symmetry": "B3u (∥ a)", "relative_intensity": 21, "raman_active": false, "kinetic_energy": "F 70%, Re 29%", "motion": "bends ReF₈ groups"}, {"frequency_cm-1": 325, "symmetry": "Au", "relative_intensity": null, "raman_active": false, "kinetic_energy": "F 99%", "motion": "bends ReF₈ groups"}, {"frequency_cm-1": 325, "symmetry": "B2u (∥ b)", "relative_intensity": 0, "raman_active": false, "kinetic_energy": "F 100%", "motion": "bends ReF₈ groups"}, {"frequency_cm-1": 325, "symmetry": "Ag", "relative_intensity": null, "raman_active": true, "kinetic_energy": "F 74%, Re 25%", "motion": "bends ReF₈ groups"}, {"frequency_cm-1": 329, "symmetry": "B2g", "relative_intensity": null, "raman_active": true, "kinetic_energy": "F 100%", "motion": "bends ReF₈ groups"}, {"frequency_cm-1": 331, "symmetry": "B1u (∥ c)", "relative_intensity": 0, "raman_active": false, "kinetic_energy": "F 99%", "motion": "bends ReF₈ groups"}, {"frequency_cm-1": 331, "symmetry": "B3g", "relative_intensity": null, "raman_active": true, "kinetic_energy": "F 98%", "motion": "bends ReF₈ groups"}, {"frequency_cm-1": 332, "symmetry": "B1g", "relative_intensity": null, "raman_active": true, "kinetic_energy": "F 99%", "motion": "bends ReF₈ groups"}, {"frequency_cm-1": 333, "symmetry": "Ag", "relative_intensity": null, "raman_active": true, "kinetic_energy": "F 96%", "motion": "bends ReF₈ groups"}, {"frequency_cm-1": 334, "symmetry": "B3u (∥ a)", "relative_intensity": 2, "raman_active": false, "kinetic_energy": "F 98%", "motion": "bends ReF₈ groups"}, {"frequency_cm-1": 335, "symmetry": "B2g", "relative_intensity": null, "raman_active": true, "kinetic_energy": "F 76%, Re 23%", "motion": "bends ReF₈ groups"}, {"frequency_cm-1": 349, "symmetry": "Au", "relative_intensity": null, "raman_active": false, "kinetic_energy": "F 71%, Re 29%", "motion": "bends ReF₈ groups"}, {"frequency_cm-1": 349, "symmetry": "B2u (∥ b)", "relative_intensity": 28, "raman_active": false, "kinetic_energy": "F 70%, Re 29%", "motion": "bends ReF₈ groups"}, {"frequency_cm-1": 351, "symmetry": "B3g", "relative_intensity": null, "raman_active": true, "kinetic_energy": "F 72%, Re 28%", "motion": "bends ReF₈ groups"}, {"frequency_cm-1": 353, "symmetry": "B1g", "relative_intensity": null, "raman_active": true, "kinetic_energy": "F 71%, Re 29%", "motion": "bends ReF₈ groups"}, {"frequency_cm-1": 356, "symmetry": "B3u (∥ a)", "relative_intensity": 8, "raman_active": false, "kinetic_energy": "F 80%, Re 19%", "motion": "bends ReF₈ groups"}, {"frequency_cm-1": 357, "symmetry": "B1u (∥ c)", "relative_intensity": 10, "raman_active": false, "kinetic_energy": "F 75%, Re 25%", "motion": "bends ReF₈ groups"}, {"frequency_cm-1": 357, "symmetry": "Ag", "relative_intensity": null, "raman_active": true, "kinetic_energy": "F 77%, Re 23%", "motion": "bends ReF₈ groups"}, {"frequency_cm-1": 367, "symmetry": "B2g", "relative_intensity": null, "raman_active": true, "kinetic_energy": "F 78%, Re 21%", "motion": "bends ReF₈ groups"}, {"frequency_cm-1": 373, "symmetry": "B2u (∥ b)", "relative_intensity": 0, "raman_active": false, "kinetic_energy": "F 100%", "motion": "bends ReF₈ groups"}, {"frequency_cm-1": 375, "symmetry": "Au", "relative_intensity": null, "raman_active": false, "kinetic_energy": "F 100%", "motion": "bends ReF₈ groups"}, {"frequency_cm-1": 377, "symmetry": "B1g", "relative_intensity": null, "raman_active": true, "kinetic_energy": "F 100%", "motion": "bends ReF₈ groups"}, {"frequency_cm-1": 381, "symmetry": "B3g", "relative_intensity": null, "raman_active": true, "kinetic_energy": "F 100%", "motion": "bends ReF₈ groups"}, {"frequency_cm-1": 382, "symmetry": "Ag", "relative_intensity": null, "raman_active": true, "kinetic_energy": "F 97%", "motion": "bends ReF₈ groups"}, {"frequency_cm-1": 383, "symmetry": "B3u (∥ a)", "relative_intensity": 0, "raman_active": false, "kinetic_energy": "F 99%", "motion": "bends ReF₈ groups"}, {"frequency_cm-1": 386, "symmetry": "B2g", "relative_intensity": null, "raman_active": true, "kinetic_energy": "F 99%", "motion": "bends ReF₈ groups"}, {"frequency_cm-1": 388, "symmetry": "B1u (∥ c)", "relative_intensity": 0, "raman_active": false, "kinetic_energy": "F 99%", "motion": "bends ReF₈ groups"}, {"frequency_cm-1": 392, "symmetry": "Ag", "relative_intensity": null, "raman_active": true, "kinetic_energy": "F 99%", "motion": "bends ReF₈ groups"}, {"frequency_cm-1": 392, "symmetry": "B3u (∥ a)", "relative_intensity": 2, "raman_active": false, "kinetic_energy": "F 95%", "motion": "bends ReF₈ groups"}, {"frequency_cm-1": 392, "symmetry": "B2g", "relative_intensity": null, "raman_active": true, "kinetic_energy": "F 99%", "motion": "bends ReF₈ groups"}, {"frequency_cm-1": 393, "symmetry": "B2u (∥ b)", "relative_intensity": 0, "raman_active": false, "kinetic_energy": "F 100%", "motion": "stretches Re–F antisymmetrically"}, {"frequency_cm-1": 395, "symmetry": "B1g", "relative_intensity": null, "raman_active": true, "kinetic_energy": "F 100%", "motion": "stretches Re–F antisymmetrically"}, {"frequency_cm-1": 399, "symmetry": "B1u (∥ c)", "relative_intensity": 2, "raman_active": false, "kinetic_energy": "F 98%", "motion": "bends ReF₈ groups"}, {"frequency_cm-1": 400, "symmetry": "Au", "relative_intensity": null, "raman_active": false, "kinetic_energy": "F 100%", "motion": "stretches Re–F antisymmetrically"}, {"frequency_cm-1": 405, "symmetry": "B3g", "relative_intensity": null, "raman_active": true, "kinetic_energy": "F 100%", "motion": "stretches Re–F antisymmetrically"}, {"frequency_cm-1": 419, "symmetry": "Ag", "relative_intensity": null, "raman_active": true, "kinetic_energy": "F 100%", "motion": "bends ReF₈ groups"}, {"frequency_cm-1": 423, "symmetry": "B1u (∥ c)", "relative_intensity": 1, "raman_active": false, "kinetic_energy": "F 99%", "motion": "bends ReF₈ groups"}, {"frequency_cm-1": 424, "symmetry": "B2g", "relative_intensity": null, "raman_active": true, "kinetic_energy": "F 99%", "motion": "bends ReF₈ groups"}, {"frequency_cm-1": 428, "symmetry": "B3u (∥ a)", "relative_intensity": 0, "raman_active": false, "kinetic_energy": "F 99%", "motion": "bends ReF₈ groups"}, {"frequency_cm-1": 474, "symmetry": "B2u (∥ b)", "relative_intensity": 0, "raman_active": false, "kinetic_energy": "F 100%", "motion": "bends ReF₈ groups"}, {"frequency_cm-1": 475, "symmetry": "B1g", "relative_intensity": null, "raman_active": true, "kinetic_energy": "F 100%", "motion": "bends ReF₈ groups"}, {"frequency_cm-1": 477, "symmetry": "B3g", "relative_intensity": null, "raman_active": true, "kinetic_energy": "F 100%", "motion": "bends ReF₈ groups"}, {"frequency_cm-1": 477, "symmetry": "Au", "relative_intensity": null, "raman_active": false, "kinetic_energy": "F 100%", "motion": "bends ReF₈ groups"}, {"frequency_cm-1": 477, "symmetry": "Ag", "relative_intensity": null, "raman_active": true, "kinetic_energy": "F 99%", "motion": "stretches Re–F antisymmetrically"}, {"frequency_cm-1": 478, "symmetry": "B2g", "relative_intensity": null, "raman_active": true, "kinetic_energy": "F 99%", "motion": "stretches Re–F antisymmetrically"}, {"frequency_cm-1": 478, "symmetry": "B3u (∥ a)", "relative_intensity": 3, "raman_active": false, "kinetic_energy": "F 100%", "motion": "stretches Re–F antisymmetrically"}, {"frequency_cm-1": 480, "symmetry": "B1u (∥ c)", "relative_intensity": 8, "raman_active": false, "kinetic_energy": "F 99%", "motion": "stretches Re–F antisymmetrically"}, {"frequency_cm-1": 487, "symmetry": "B3u (∥ a)", "relative_intensity": 0, "raman_active": false, "kinetic_energy": "F 99%", "motion": "stretches Re–F antisymmetrically"}, {"frequency_cm-1": 487, "symmetry": "Ag", "relative_intensity": null, "raman_active": true, "kinetic_energy": "F 99%", "motion": "stretches Re–F antisymmetrically"}, {"frequency_cm-1": 492, "symmetry": "Au", "relative_intensity": null, "raman_active": false, "kinetic_energy": "F 99%", "motion": "stretches Re–F antisymmetrically"}, {"frequency_cm-1": 495, "symmetry": "B3g", "relative_intensity": null, "raman_active": true, "kinetic_energy": "F 99%", "motion": "stretches Re–F antisymmetrically"}, {"frequency_cm-1": 498, "symmetry": "B2u (∥ b)", "relative_intensity": 5, "raman_active": false, "kinetic_energy": "F 99%", "motion": "stretches Re–F antisymmetrically"}, {"frequency_cm-1": 499, "symmetry": "B2g", "relative_intensity": null, "raman_active": true, "kinetic_energy": "F 100%", "motion": "stretches Re–F antisymmetrically"}, {"frequency_cm-1": 500, "symmetry": "B1u (∥ c)", "relative_intensity": 4, "raman_active": false, "kinetic_energy": "F 99%", "motion": "stretches Re–F antisymmetrically"}, {"frequency_cm-1": 501, "symmetry": "B1g", "relative_intensity": null, "raman_active": true, "kinetic_energy": "F 99%", "motion": "stretches Re–F antisymmetrically"}, {"frequency_cm-1": 535, "symmetry": "B1u (∥ c)", "relative_intensity": 72, "raman_active": false, "kinetic_energy": "F 90%", "motion": "stretches Re–F antisymmetrically"}, {"frequency_cm-1": 540, "symmetry": "B3u (∥ a)", "relative_intensity": 82, "raman_active": false, "kinetic_energy": "F 89%", "motion": "stretches Re–F antisymmetrically"}, {"frequency_cm-1": 548, "symmetry": "Ag", "relative_intensity": null, "raman_active": true, "kinetic_energy": "F 88%", "motion": "stretches Re–F antisymmetrically"}, {"frequency_cm-1": 556, "symmetry": "B1u (∥ c)", "relative_intensity": 10, "raman_active": false, "kinetic_energy": "F 85%", "motion": "stretches Re–F antisymmetrically"}, {"frequency_cm-1": 559, "symmetry": "Ag", "relative_intensity": null, "raman_active": true, "kinetic_energy": "F 87%", "motion": "stretches Re–F antisymmetrically"}, {"frequency_cm-1": 569, "symmetry": "Au", "relative_intensity": null, "raman_active": false, "kinetic_energy": "F 86%", "motion": "stretches Re–F antisymmetrically"}, {"frequency_cm-1": 570, "symmetry": "B2g", "relative_intensity": null, "raman_active": true, "kinetic_energy": "F 87%", "motion": "stretches Re–F antisymmetrically"}, {"frequency_cm-1": 571, "symmetry": "B2u (∥ b)", "relative_intensity": 100, "raman_active": false, "kinetic_energy": "F 85%", "motion": "stretches Re–F antisymmetrically"}, {"frequency_cm-1": 578, "symmetry": "B2g", "relative_intensity": null, "raman_active": true, "kinetic_energy": "F 83%, Re 17%", "motion": "stretches Re–F antisymmetrically"}, {"frequency_cm-1": 579, "symmetry": "B3u (∥ a)", "relative_intensity": 5, "raman_active": false, "kinetic_energy": "F 84%, Re 16%", "motion": "stretches Re–F antisymmetrically"}, {"frequency_cm-1": 580, "symmetry": "B3g", "relative_intensity": null, "raman_active": true, "kinetic_energy": "F 86%", "motion": "stretches Re–F antisymmetrically"}, {"frequency_cm-1": 582, "symmetry": "B1g", "relative_intensity": null, "raman_active": true, "kinetic_energy": "F 85%", "motion": "stretches Re–F antisymmetrically"}, {"frequency_cm-1": 647, "symmetry": "B3u (∥ a)", "relative_intensity": 2, "raman_active": false, "kinetic_energy": "F 99%", "motion": "stretches Re–F symmetrically"}, {"frequency_cm-1": 647, "symmetry": "B1u (∥ c)", "relative_intensity": 0, "raman_active": false, "kinetic_energy": "F 99%", "motion": "stretches Re–F symmetrically"}, {"frequency_cm-1": 648, "symmetry": "Ag", "relative_intensity": null, "raman_active": true, "kinetic_energy": "F 99%", "motion": "stretches Re–F symmetrically"}, {"frequency_cm-1": 649, "symmetry": "B2g", "relative_intensity": null, "raman_active": true, "kinetic_energy": "F 99%", "motion": "stretches Re–F"}]}, "ground_state": {"method": "r²SCAN", "program": "dft", "energy_above_hull_meV_per_atom": 0, "magnetic_order": "ferromagnetic", "kind_of_order_is_decided_in_this_method": false}, "notes_on_the_results": {"notes": ["The second strongest line, at 540 cm⁻¹, is 82% as strong as the strongest, so a small error could make them change places.", "The Born charges, as means over directions and each element's atoms, are 1.25 for K, 4.54 for Re and −0.88 for F. A line's dipole needn't follow from the mean Born charges, since their principal values run from −1.68 to −0.43 for F.", "The remaining notes are on the crystal's structure and ground state.", "The magnetic order is undecided, since the lowest states are too close to rank with confidence.", "The gap depends on the order: in r²SCAN and on the same k-points, another state, with opposed spins and no net moment, has a gap that is 0.07 eV wider.", "Without a U, the gap in r²SCAN of a compound with moments on an open d shell can be several times too narrow."]}, "run_times": {"this_property": ["r²SCAN finite-difference Γ-point phonons with their ground state (44 atoms, 36 k-points, spin-polarised): 20 min on 16 vCPUs (Intel Xeon).", "r²SCAN single point with Berry-phase polarisation, 39 runs (44 atoms, 60 k-points, spin-polarised): 43 s to 4.4 min each on 16 vCPUs (Intel Xeon), summing to 75 min.", "HSE06 single point (44 atoms, 8 k-points, spin-polarised): 2.4 min on 16 vCPUs (Intel Xeon).", "HSE06 DFPT permittivity and Born charges with their ground state (44 atoms, 8 k-points, further k-points of its own for the field's response, spin-polarised): 19 min on 32 vCPUs (Intel Xeon).", "Together these used 36 vCPU-hours."]}}